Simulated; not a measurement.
{"formula": "MnV2O4", "space_group": "I4_1/a", "property": "magnetic ordering temperature, exchange couplings and magnons", "method": {"name": "r²SCAN linear response, with a classical Monte Carlo", "program": "The DFT code and UppASD 6.0.2"}, "notes": ["These values belong to the calculated collinear order, which may well not be the real one, and another order would have others.", "The spins are turned slightly, with all the electrons free to relax, and the energy is mapped on E = −Σ J e·e over pairs of unit vectors, so a positive J favours parallel spins.", "The response leaves out the U with which the crystal was relaxed.", "The model leaves out anisotropy, which can hold a collinear order against a small gain.", "The Curie–Weiss temperature is much rougher than an ordering temperature, and can have the wrong sign where couplings compete.", "A coupling's neighbours are the number of such pairs that an atom of its first site has, on average.", "The remaining notes are on the crystal's structure and ground state.", "In our tests on oxides, the gap in r²SCAN with a U missed measured ones by 0.5 eV on average, and was about as often too wide as too narrow.", "r²SCAN+U can choose the wrong magnetic order, or give one to a crystal that really has none.", "With a U, an order of the d orbitals can distort a crystal far more than it really does."], "caution": "Some of these results are doubtful; see the notes after them.", "values": {"curie_temperature_K": null, "mean_field_temperature_K": null, "curie_weiss_temperature_K": -159, "model_keeps_the_order": false, "magnon_bandwidth_meV": null, "mean_spins_with_what_they_induce_μB": {"Mn": 4.82, "V": 1.91}, "chief_couplings": [{"pair": "V–V", "distance_Å": 3.0, "neighbours": 4, "spins": "parallel", "J_meV": 11.5}, {"pair": "V–V", "distance_Å": 3.05, "neighbours": 2, "spins": "parallel", "J_meV": -17.7}, {"pair": "V–V", "distance_Å": 6.0, "neighbours": 2, "spins": "parallel", "J_meV": -2.4}, {"pair": "V–V", "distance_Å": 6.0, "neighbours": 6, "spins": "parallel", "J_meV": 0.0}, {"pair": "Mn–V", "distance_Å": 3.48, "neighbours": 4, "spins": "opposed", "J_meV": -5.3}, {"pair": "Mn–V", "distance_Å": 3.57, "neighbours": 4, "spins": "opposed", "J_meV": -7.8}, {"pair": "Mn–V", "distance_Å": 3.57, "neighbours": 4, "spins": "opposed", "J_meV": -2.0}, {"pair": "Mn–Mn", "distance_Å": 3.7, "neighbours": 4, "spins": "parallel", "J_meV": -2.0}]}, "structure": {"origin_choice": 2, "cell": {"a": 6.107, "c": 8.327}, "sites": [["Mn", "4a", 0, 0.25, 0.125], ["V", "8d", 0, 0, 0.5], ["O", "16f", 0.0083, 0.0287, 0.7401]], "relaxed_in": "r²SCAN+U (U = 1.7 eV on Mn and 1 eV on V)", "starting_structure": "a measured one from the Crystallography Open Database"}, "measured": ["The measured magnetic order is ferrimagnetic, noncollinear, with the V moments canted, at 5 K, by neutron diffraction, on a powder (Garlea et al., arXiv:0711.1844, 2007).", "The measured Curie temperature is about 58 K, by SQUID magnetometry, on a polycrystal (Shahi et al., arXiv:1311.4023, 2013).", "A real order can be non-collinear, or repeat over a longer distance than any of the few arrangements that are calculated."], "ground_state": {"method": "r²SCAN+U", "program": "dft", "energy_above_hull_meV_per_atom": 0, "magnetic_order": "ferrimagnetic"}, "notes_on_the_results": {"notes": ["In this calculation it is an insulator.", "All of one atom's couplings add up to: Mn +51.4, V +33.5 meV. In such a sum each counts as positive where it favours this order. The model fades them out between 7 and 14 Å, and each sum is of the faded ones, though the chief couplings are given whole. In the model, parallel spins lie 40 meV per spin above this order, with the structure held.", "Cooled in UppASD, the model ends in a spiral or canted state, 0.91 meV per spin below this order. That gain is 4.4% of the cooled state's energy. In that state the V–V pairs at 3.00 Å that are parallel in this order have a mean cosine of +0.46, and the V–V pairs at 3.05 Å that are parallel in this order have a mean cosine of −0.08.", "In a classical Monte Carlo (UppASD) the cooled state orders at 68 K, against 167 K in mean field. Since that state isn't the collinear order that was calculated, neither of its temperatures is given as a value. Couplings from small turns may not hold so far from the calculated order, so they suggest only that turning some spins would lower it. In a ferrimagnet the Curie–Weiss temperature describes only the susceptibility far above the transition, and says little about the transition itself.", "The response is on a k-mesh of 216 points, with a smearing of 0.05 eV.", "With the same couplings, quantum spins that all had one S would have mean-field and Curie–Weiss temperatures (S + 1)/S times as large as these classical ones. But the model's moments differ in size, and if the real spins do too, no such factor holds.", "For Cr, Mn, Fe and Ni, r²SCAN's couplings are usually too strong (judging by Alaei et al., arXiv:2504.15764). Classical spins order too low, which partly hides that in the temperature.", "The remaining notes are on the crystal's structure and ground state.", "The crystal's relaxation began in space group Fd-3m with 14 atoms in the primitive cell, and didn't keep that symmetry."]}, "run_times": {"this_property": ["r²SCAN single point (14 atoms, 5×5×5 k-mesh, spin-polarised, light settings): 10 s on 4 vCPUs (AMD EPYC).", "r²SCAN single point with exchange couplings (14 atoms, 6×6×6 k-mesh, spin-polarised): 8.1 min on 16 vCPUs (Intel Xeon).", "UppASD, classical Heisenberg Monte Carlo temperature scan with the model's ground state (6 spins and 1,370 couplings per cell, supercells of some thousands of spins): 3.6 min on 2 vCPUs (AMD EPYC).", "Together these used 2.3 vCPU-hours."]}}